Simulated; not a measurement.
{"formula": "Ti3Te4", "space_group": "P6_3/m", "property": "orbital make-up of the electronic states", "method": {"name": "r²SCAN+rVV10, with Löwdin's projections of the states", "program": "our DFT code", "known_error": "In our tests on 61 crystals, our DFT code and VASP agreed within 0.05 eV on a centre and 1 point on a share nine times in ten, but another choice of orbitals often changes a share by 10 to 60% of itself, and typically moves a centre by 0.1 eV, or by 0.3 for an early metal's d and 0.7 for a metal's p."}, "notes": ["Our DFT code projects the states on free atoms' orbitals, made orthogonal by Löwdin's method, and our own script averages over energy, so counts and shares are approximate.", "A shell's centre is the mean energy of the middle 80% of its filled states, over all its element's atoms, and its marks are the means around their 10% and 90% points. Its count includes its share of the bonds, so a formally empty shell has one too.", "Energies are from the Fermi level, and states are counted down to −17 eV. A shell may have gaps between its marks, so its centre is a mean and needn't be a level. Weight in a distant band can pull a mark far out, and the centre too.", "Densities of states are of both spins, and are converged to about 5%, except beside narrow peaks and in dips. Those at the Fermi level are averaged over about 0.1 eV, so beside a steep edge they take in its tail.", "The rest of the states lies in shells that aren't named, such as most elements' outer s, or in no orbital, as between the atoms. Most metals' empty p shells aren't projected on, so their neighbours' counts and shares take in part of that weight.", "These states are calculated without spin–orbit coupling, which would split Te 5p."], "caution": "The crystal's structure or ground state is in some doubt; see the notes after the results.", "structure": {"cell": {"a": 10.523, "c": 3.869}, "sites": [["Ti", "6h", 0.4909, 0.1227, 0.25], ["Te", "2c", "1/3", "2/3", 0.25], ["Te", "6h", 0.3419, 0.2915, 0.25]], "relaxed_in": "r²SCAN+rVV10", "starting_structure": "a guess, made by putting other elements into another crystal's structure, and relaxing or resizing it with learned potentials"}, "values": {"filled_shells": {"Ti 3d": {"electrons_per_atom": 3.0, "centre_eV": -1.99, "lower_mark_eV": -5.6, "upper_mark_eV": -0.3}, "Te 5s": {"electrons_per_atom": 1.8, "centre_eV": -11.78, "lower_mark_eV": -12.8, "upper_mark_eV": -9.6}, "Te 5p": {"electrons_per_atom": 4.4, "centre_eV": -3.46, "lower_mark_eV": -5.5, "upper_mark_eV": -1.8}}, "states_at_the_fermi_level_per_eV_per_atom": 0.42, "mean_states_per_eV_per_atom_in_ranges_from_the_fermi_level": {"−1.5 to 0 eV": 0.46, "−0.3 to 0 eV": 0.53, "0 to 0.3 eV": 0.41, "0 to 1.5 eV": 1.02}, "shares_at_the_fermi_level_percent": {"Ti 3d": 86, "Te 5p": 9, "the rest": 5}, "states_at_the_fermi_level_per_eV_per_atom_of_its_element": {"Ti 3d": 0.85, "Te 5s": 0.003, "Te 5p": 0.064}}, "ground_state": {"method": "r²SCAN+rVV10", "program": "our DFT code", "energy_above_hull_meV_per_atom": 12, "magnetic_order": "ferrimagnetic", "kind_of_order_is_decided_in_this_method": false}, "notes_on_the_results": {"notes": ["Within 1.5 eV of the Fermi level the density of states, per eV and atom and averaged over about 0.1 eV, is highest (1.69) at +0.95 eV. Within 1.5 eV of the Fermi level it is lowest (0.19) at −1.10 eV.", "The remaining notes are on the crystal's structure and ground state.", "The crystal lies 12 meV per atom above another structure of this formula, one from the Materials Project in space group C2/m.", "The magnetic order is undecided, since the lowest states are too close to rank with confidence. Only some starts reach its moments, and DFT often gives such a metal moments that the real one lacks, so this one's may not be real.", "In its magnetic order, a distortion strains the crystal by up to 0.5% and shifts atoms by up to 0.02 Å, which is averaged out in the structure that is given."]}, "run_times": {"this_property": ["Our DFT code, r²SCAN+rVV10 single point with density of states (14 atoms, 144 k-points, 952-point k-mesh for the density of states, spin-polarised): 2.6 min on 16 vCPUs (AMD EPYC)."]}}